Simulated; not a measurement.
{"formula": "RhZn5", "space_group": "Cmmm", "property": "orbital make-up of the electronic states", "method": {"name": "r²SCAN, with Löwdin's projections of the states", "program": "our DFT code", "known_error": "In our tests on 61 crystals, our DFT code and VASP agreed within 0.05 eV on a centre and 1 point on a share nine times in ten, but another choice of orbitals often changes a share by 10 to 60% of itself, and typically moves a centre by 0.1 eV, or by 0.3 for an early metal's d and 0.7 for a metal's p."}, "notes": ["Our DFT code projects the states on free atoms' orbitals, made orthogonal by Löwdin's method, and our own script averages over energy, so counts and shares are approximate.", "A shell's centre is the mean energy of the middle 80% of its filled states, over all its element's atoms, and its marks are the means around their 10% and 90% points. Its count includes its share of the bonds, so a formally empty shell has one too.", "In our tests against measurement (in arXiv:1505.05245 and arXiv:2007.11150), r²SCAN put the d states of Zn and Cd 1.6 to 3.2 eV too high.", "Energies are from the Fermi level, and states are counted down to −12 eV, or −17 for Zn 3d. A shell may have gaps between its marks, so its centre is a mean and needn't be a level. Weight in a distant band can pull a mark far out, and the centre too.", "Densities of states are of both spins, and are converged to about 5%, except beside narrow peaks and in dips. Those at the Fermi level are averaged over about 0.1 eV, so beside a steep edge they take in its tail."], "caution": "Some of these results are doubtful; see the notes after them.", "structure": {"cell": {"a": 3.778, "b": 11.633, "c": 3.723}, "sites": [["Rh", "2a", 0, 0, 0], ["Zn", "2c", 0.5, 0, 0.5], ["Zn", "4i", 0, 0.3362, 0], ["Zn", "4j", 0, 0.1656, 0.5]], "relaxed_in": "r²SCAN", "starting_structure": "a calculated one from the Alexandria database"}, "values": {"filled_shells": {"Rh 4d": {"electrons_per_atom": 8.9, "centre_eV": -2.5, "lower_mark_eV": -5.0, "upper_mark_eV": -1.0}, "Zn 3d": {"electrons_per_atom": 10.0, "centre_eV": -7.8, "lower_mark_eV": -8.5, "upper_mark_eV": -7.2}}, "states_at_the_fermi_level_per_eV_per_atom": 0.28, "mean_states_per_eV_per_atom_in_ranges_from_the_fermi_level": {"−1.5 to 0 eV": 0.38, "−0.3 to 0 eV": 0.3, "0 to 0.3 eV": 0.26, "0 to 1.5 eV": 0.24}, "shares_at_the_fermi_level_percent": {"Rh 4d": 26, "Zn 3d": 2, "the rest": 72}, "states_at_the_fermi_level_per_eV_per_atom_of_its_element": {"Rh 4d": 0.43, "Zn 3d": 0.007}}, "ground_state": {"method": "r²SCAN", "program": "our DFT code", "energy_above_hull_meV_per_atom": 39, "magnetic_order": "none"}, "notes_on_the_results": {"notes": ["Within 1.5 eV of the Fermi level the density of states, per eV and atom and averaged over about 0.1 eV, is highest (0.56) at −1.05 eV. Within 1.5 eV of the Fermi level it is lowest (0.18) at +1.30 eV.", "The rest of the states lies in shells that aren't named, such as most elements' outer s, or in no orbital, as between the atoms. At the Fermi level it is so large that the named shells are a poor description. Most metals' empty p shells aren't projected on, so their neighbours' counts and shares take in part of that weight.", "The remaining notes are on the crystal's structure and ground state.", "Another structure of this formula, one from Alexandria in space group Immm, lies 9 meV per atom below the crystal."]}, "run_times": {"this_property": ["Our DFT code, r²SCAN single point with density of states (6 atoms, 10×10×10 k-mesh, 18×18×18 k-mesh for the density of states): 23 s on 16 vCPUs (AMD EPYC)."]}}